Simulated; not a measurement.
{"formula": "Bi2OSe2", "space_group": "Ibam", "property": "dielectric response", "method": {"name": "r²SCAN perturbation theory, at 0 K", "program": "dft", "known_error": "In our tests of r²SCAN on salts of Pb or Bi, without spin–orbit coupling, the electronic permittivity was typically 26% too low where it was over 10 (6 crystals)."}, "notes": ["The indices and the reflectance, at normal incidence, hold well below the gap and above the vibrations, and the polarisability is by Clausius and Mossotti's relation. A single permittivity is a mean over directions, and the single index and the reflectance follow from the mean electronic permittivity. The principal indices are listed lowest first, and the birefringence is their spread.", "Tensors have x along a and y in the plane of a and b, and a Born tensor is that of the atom at its site's listed position, with a row for each direction of the field.", "The listed frequencies are harmonic, at Γ and transverse, with each degenerate set given once, and a negative one is imaginary. Stability away from Γ wasn't calculated.", "The remaining notes are on the crystal's structure and ground state.", "Without spin–orbit coupling, the gap in r²SCAN of a compound of Pb, Bi or Po can be far wider than the real one, as it is in PbTe and Bi₂Te₃.", "With spin–orbit coupling a gap in r²SCAN is usually too narrow, so it needn't be nearer the real one than the gap without."], "caution": "The crystal's structure or ground state is in some doubt; see the notes after the results.", "values": {"static_permittivity": null, "electronic_permittivity": 13.6, "ionic_permittivity": null, "refractive_index": 3.69, "principal_refractive_indices": [3.287, 3.831, 3.92], "birefringence": 0.633, "reflectance_below_the_gap": 0.329, "electronic_polarisability_Å3_per_formula_unit": 23.4, "static_permittivity_tensor": null, "electronic_permittivity_tensor": [[10.8, 0, 0], [0, 14.7, 0], [0, 0, 15.4]], "born_charges_e": [{"site": "Bi", "mean": 5.59, "tensor": [[5.36, 1.34, 0], [-0.17, 4.57, 0], [0, 0, 6.85]]}, {"site": "O", "mean": -3.67, "tensor": [[-5.46, 0, 0], [0, -0.86, 0], [0, 0, -4.7]]}, {"site": "Se", "mean": -3.76, "tensor": [[-2.63, -0.06, 0], [-0.6, -4.14, 0], [0, 0, -4.49]]}], "infrared_active_frequencies_cm-1": [-64, 40, 42, 84, 91, 142, 164, 282, 308, 364], "permittivity_that_each_adds": null, "other_optical_frequencies_cm-1": [13, 44, 48, 78, 78, 83, 112, 114, 117, 119, 123, 132, 149, 174, 273, 354, 407], "highest_polar_longitudinal_frequency_cm-1": 447}, "structure": {"cell": {"a": 7.041, "b": 11.72, "c": 5.87}, "sites": [["Bi", "8j", 0.2162, 0.0893, 0], ["O", "4a", 0, 0, 0.25], ["Se", "8j", 0.1518, 0.3676, 0]], "relaxed_in": "r²SCAN", "starting_structure": "a calculated one from the Alexandria database"}, "ground_state": {"method": "r²SCAN", "program": "dft", "energy_above_hull_meV_per_atom": 102, "magnetic_order": "none"}, "notes_on_the_results": {"notes": ["Light that passes straight through the layers has indices of 3.287 and 3.920, which differ by 0.633. The least direct gap is only 1.35 eV in r²SCAN, whose gaps are usually too narrow, and spin–orbit coupling is left out, so the electronic permittivity and the figures that follow from it may be far off.", "The static permittivity is too unsure to count as a result. A vibration at Γ is imaginary, at 64i cm⁻¹, so in r²SCAN the crystal would distort, unless zero-point motion or heat holds it. The ions' response holds only at a minimum. Moving the atoms along the vibration at 64i cm⁻¹ would lower the space group to Iba2. From the electrons and the real vibrations alone, the static permittivity would be 200 along a, 33.6 along b and 21.0 along c, with a mean of 84.8. That leaves out a polar vibration that came out imaginary or at zero, so a real crystal's value may be far higher for a field along that vibration's dipole.", "The lowest optical vibration's kinetic energy is 69% Se and 29% Bi, and the highest one's 100% O.", "The structure's symmetry forbids piezoelectricity.", "The remaining notes are on the crystal's structure and ground state.", "Another structure of this formula, one from the Materials Project in space group P4/nmm, lies 72 meV per atom below the crystal."]}, "run_times": {"this_property": ["r²SCAN DFPT Γ-point phonons, permittivity and Born charges with their ground state (10 atoms, 120 k-points, 640-point k-mesh for the density and further k-points of its own for the field's response): 3.0 min on 16 vCPUs (Intel Xeon)."]}}